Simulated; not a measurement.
{"formula": "Rb2ZnO2", "space_group": "P2_1/c", "property": "effective masses", "method": {"name": "r²SCAN without spin–orbit coupling or phonons, as the bare bands' conductivity masses, averaged over each edge's carriers at 300 K", "program": "The DFT code and BoltzTraP2 26.3.1", "known_error": "We have no test on bands as narrow as its holes', whose masses depend strongly on the functional, and whose real carriers often hop as small polarons, while in our tests the electrons' masses of 12 semiconductors were 8% off HSE06's."}, "notes": ["A carrier's mass is the harmonic mean over directions.", "The distance to the next band is the least at one k-point, among the states within 0.1 eV of the edge.", "A density-of-states mass gives the effective density of states at 300 K, and can lie under the conductivity mass where a band isn't parabolic.", "Coordinates of k are in the reciprocal axes of the conventional cell.", "The remaining notes are on the crystal's structure and ground state.", "The gap of an oxide of Zn, Cd, In or tetravalent Sn in r²SCAN is often half the real one."], "values": {"electron_mass_mₑ": 0.42, "electron_masses_by_direction_mₑ": {"at 6° from a": 0.39, "across that direction": 0.43}, "electron_density_of_states_mass_mₑ": 0.41, "effective_density_of_conduction_states_at_300_K_per_cm3": 6.6e+18, "conduction_bottom_at": "Γ", "distance_to_the_next_conduction_band_eV": 0.83, "hole_mass_mₑ": 18, "hole_masses_by_direction_mₑ": {"along b": 12, "at 16° from c": 16, "at 16° from the normal to the bc plane": 41}, "hole_density_of_states_mass_mₑ": 11, "effective_density_of_valence_states_at_300_K_per_cm3": 8.7e+20, "valence_top_at": "zone-boundary point k = (0.5, 0, 0)", "distance_to_the_next_valence_band_eV": 0.0}, "structure": {"cell": {"a": 9.543, "b": 6.313, "c": 15.943, "beta": 118.94}, "sites": [["Rb", "4e", 0.0652, 0.0652, 0.1198], ["Rb", "4e", 0.1809, 0.5842, 0.2609], ["Rb", "4e", 0.3583, 0.6778, 0.5273], ["Rb", "4e", 0.4191, 0.133, 0.663], ["Zn", "4e", 0.0873, 0.0528, 0.4597], ["Zn", "4e", 0.2572, 0.1254, 0.3693], ["O", "4e", 0.1164, 0.603, 0.8583], ["O", "4e", 0.1342, 0.6319, 0.0721], ["O", "4e", 0.2416, 0.2215, 0.9705], ["O", "4e", 0.358, 0.1909, 0.2999]], "relaxed_in": "r²SCAN", "starting_structure": "a measured one from the Crystallography Open Database"}, "ground_state": {"method": "r²SCAN", "program": "dft", "energy_above_hull_meV_per_atom": 0, "magnetic_order": "none"}, "notes_on_the_results": {"notes": ["The valence band comes within 0.02 eV of its top at Γ too."]}, "run_times": {"this_property": ["r²SCAN single point with band energies, 6 runs (40 atoms, 12 k-points): from 13 s (bands at 17 k-points) to 2.0 min (bands at 320 k-points) on 16 vCPUs (AMD EPYC), summing to 6.3 min.", "BoltzTraP2, band interpolation and Boltzmann transport (40 atoms, 13 bands, 275 irreducible k-points): 10 s on 4 vCPUs (Intel Xeon).", "Together these used 1.7 vCPU-hours."]}}